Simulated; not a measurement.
{"formula": "Ba2CaS2I2", "space_group": "I4/mmm", "property": "spin–orbit splittings at the band edges", "method": {"name": "r²SCAN with spin–orbit coupling", "program": "dft", "known_error": "In our tests on 11 semiconductors with no atom heavier than tellurium, r²SCAN's split-off energies were typically 5% under the measured ones (in Carrier and Wei, arXiv:cond-mat/0403409), while its gaps are usually too narrow, and its spin splittings have had only one test against measurement (Sakano et al., arXiv:1205.3005)."}, "notes": ["The bands, and so the gap, were made self-consistent with spin–orbit coupling, with no atom moved.", "The crystal has an inversion, which with time reversal keeps every level twofold, so no band's spins are split.", "Coordinates of k are in the reciprocal axes of the conventional cell.", "The remaining notes are on the crystal's structure and ground state.", "The gap in r²SCAN+rVV10 is typically 20 to 30% too narrow, by our tests."], "structure": {"cell": {"a": 5.276, "c": 17.402}, "sites": [["Ba", "4e", 0, 0, 0.3891], ["Ca", "2a", 0, 0, 0], ["S", "4c", 0, 0.5, 0], ["I", "4e", 0, 0, 0.1846]], "relaxed_in": "r²SCAN+rVV10", "starting_structure": "a calculated one from the Alexandria database"}, "values": {"r²SCAN_gap_without_the_coupling_eV": 3.27, "r²SCAN_gap_with_the_coupling_eV": 3.21, "valence_top_at": "Γ", "conduction_bottom_at": "zone-boundary point k = (0, 0, 1)", "valence_spin_splitting_meV": 0, "valence_spin_splitting_coefficient_α_eV_Å": 0, "conduction_spin_splitting_meV": 0, "conduction_spin_splitting_coefficient_α_eV_Å": 0}, "ground_state": {"method": "r²SCAN+rVV10", "program": "dft", "energy_above_hull_meV_per_atom": 52, "magnetic_order": "none"}, "notes_on_the_results": {"notes": ["Without the coupling, the conduction edge at the zone-boundary point k = (0, 0, 1) has three levels within 103 meV. With it, the second pair of levels there lies 30 meV higher than the first, and the third 109 meV higher. The closest fit to one threefold level has a split-off energy of 34 meV. That doesn't count as a value, since the fit misses one of the levels by 7.8 meV.", "Without the coupling, the valence edge isn't a threefold level that lies clear of the other bands, so it gets no split-off energy."]}, "run_times": {"this_property": ["r²SCAN single point, 2 runs (7 atoms): 7 s (36 k-points) and 9 s (147 k-points) on 4 vCPUs (Intel Xeon).", "r²SCAN single point with band energies, 2 runs (7 atoms, 36 k-points): 12 s (bands at 13 k-points) and 18 s (bands at 49 k-points) on 4 vCPUs (Intel Xeon).", "r²SCAN+SOC single point with band energies (7 atoms, 36 k-points, with a search for the band edges over many further k-points): 11 s on 16 vCPUs (Intel Xeon).", "Together these used 6.0 vCPU-minutes."]}}